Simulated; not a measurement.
{"fragment": "Hf(NH2)Cp2Cl", "formula": "HfC10H12NCl", "abbreviations": {"Cp": "cyclopentadienyl, C5H5"}, "face": "HfN(100)", "about": "Part of a network of reactions for the thermal atomic layer deposition of HfN on itself. The slab was cut from the crystal at rev-vdW-DF2's lattice (a = 4.529 Å), and is 6.9 Å thick, with its lowest 50% of atoms held and Hf and N outermost. In rev-vdW-DF2 it had the lowest surface energy of 6 endings with the film's own formula, of 6 low-index faces that aren't polar, each in its smallest cell. In rev-vdW-DF2's tests of this slab with Cl, CO and an adatom, a finer k-mesh than the energies' moved an energy of adsorption by up to 0.02 eV (1.1%), a wider cell (where the site was the same) by 0.01 eV (0.6%), and more held layers by 0.07 eV (3.0%), where the percentages are of those energies' mean size. Its low work function can bring the program's warning of density in the vacuum, but 7.5 Å more vacuum moved the energies of NH₃, NH₂ and Br by at most 0.001 eV (0.1% of their binding). Vibrations are taken on a rigid slab, so by the reduced mass the stretch of a bond to one of its N, other than H's, can be a quarter or more too low.", "method": "Plane-wave PAW DFT. rev-vdW-DF2 made the structures and vibrations, from starts that learned potentials proposed, and r²SCAN+rVV10, optB88-vdW and RPBE are single points on those structures. optB88-vdW is close kin to rev-vdW-DF2, so their agreement shows little, and RPBE has no dispersion, so it binds large fragments too weakly. A star marks what is adsorbed. Each fragment is alone in its cell on a clean face, where a film that grows is crowded and rough. Energies are electronic, with no zero-point energy unless they say so. The slab is Hf60N60, with its lowest 60 atoms held, in a cell of 1.54 nm² by 27.5 Å, with a dipole correction. Its k-mesh is 2×2 shifted for structures and 3×3 shifted for energies, which are extrapolated from a Gaussian smearing of 0.2 eV. Each energy had a search for lower electronic states. rev-vdW-DF2's also tested for a magnet, and the other methods have spin only where it found one. Free molecules and solids were relaxed in rev-vdW-DF2 too, in cells and meshes of their own, and each method has one cutoff for them and the slab. Atoms count as bonded within 1.22 times the sum of their covalent radii plus 0.1 Å, and hollows of different stacking aren't told apart. Wavenumbers are with the slab held still, so by the reduced mass the stretch of a bond to one of its atoms is too low, by up to about half where that atom is much the lighter.", "search": "The learned potential PET-MAD relaxed 112 starts, which were made by docking it at random sites. It then tried 96 changes to the lowest. Another learned potential relaxed 144 more starts. DFT relaxed 5 of the proposed structures. Its state came from none of those searches' starts, but from a second search or a saddle's descent.", "known_errors": ["Against 9 binding energies of H, O and small molecules on Ru, Rh and Ir, derived from measurements, the mean absolute error was 0.33 eV (29% of the mean size) in rev-vdW-DF2, 0.49 (43%) in r²SCAN+rVV10, 0.33 (29%) in optB88-vdW and 0.29 (25%) in RPBE. In rev-vdW-DF2, all of them were too strong. RPBE's error is mostly that of NH₃ and two alkanes, which it binds too weakly or not at all. In rev-vdW-DF2, 7 differences between them of over 0.2 eV (0.61 on average) were 25% off, and 100% had the right sign. So rev-vdW-DF2 missed our pass mark (0.2 eV and 25%, with differences under 50% off and 85% right in sign). Trends between faces are barely tested. No measured case had a halogen, a precursor or a large ligand, or was on Mo or a compound.", "In all 26 whole reactions that were checked against tabulated enthalpies (of metal halides, carbonyls and RuO₄), all four methods put the way from the gaseous precursor to the film too far uphill, by a mean 1.6 to 1.9 eV a molecule (47% to 57% of the mean size). Their spread doesn't show this error, and how it's shared among the steps is unknown.", "A random 75 early fragments were searched again, about three times as hard and from another seed. In rev-vdW-DF2 that found a state over 0.1 eV lower (3% of a mean formation energy) in 6 of them, by at most 0.8 eV. The larger ones among them had had about 50 to 65 starts on PET-MAD, where later ones have 112."], "first_starts_that_became_something_else_on_PET-MAD": {"Hf(NH2)Cp2* + Cl*": 6}, "formation_energy_eV": {"reaction": "Hf(solid) + 10 CH4(g) + HCl(g) + NH3(g) → Hf(NH2)Cp2Cl* + 16 H2(g)", "rev-vdW-DF2": 4.75, "r²SCAN+rVV10": 5.3, "optB88-vdW": 4.28, "RPBE": 8.99, "range": "4.71 eV, 81% of their mean size (1.02 eV without RPBE)", "signs": "agree"}, "in_rev-vdW-DF2": {"bonded": "Hf to 4 Hf and 1 N; C to 1 Hf (×2); Cl to 1 Hf; N to 1 Hf", "bonds_to_the_slab_Å": {"Hf1–N(s)": [2.27], "Hf1–Hf(s)": [3.19, 3.22, 3.29, 3.31], "C10–Hf(s)": [2.76], "C18–Hf(s)": [2.44], "Cl22–Hf(s)": [2.59], "N23–Hf(s)": [2.26]}, "own_bonds_Å": {"Hf1–C2": 2.51, "Hf1–C4": 2.54, "C2–C4": 1.42, "Hf1–C6": 2.54, "C4–C6": 1.42, "Hf1–C8": 2.51, "C6–C8": 1.42, "Hf1–C10": 2.48, "C2–C10": 1.43, "C8–C10": 1.43, "C12–C14": 1.43, "C14–C16": 1.4, "Hf1–C18": 2.77, "C16–C18": 1.48, "Hf1–H19": 2.14, "C18–H19": 1.16, "C12–C20": 1.4, "C18–C20": 1.47, "Hf1–Cl22": 2.6, "Hf1–N23": 2.22}, "bader_charge_e": -1.11, "bader_charges_e": {"Hf1": 1.77, "C2": -0.13, "C4": -0.14, "C6": -0.14, "C8": -0.14, "C10": -0.3, "C12": -0.11, "C14": -0.1, "C16": -0.15, "C18": -0.38, "C20": -0.15, "Cl22": -0.72, "N23": -1.3}, "work_function_eV": {"clean": 2.87, "with_it": 2.9}, "d_band_centre_of_the_bonded_atoms_when_clean_eV": 1.44, "largest_move_of_a_slab_atom_Å": 0.18, "wavenumbers_cm-1": "44 57 66 79 99 107 117 136 155 169 178 205 214 224 238 257 270 276 279 387 436 510 575 585 592 608 655 675 692 704 767 772 779 800 806 809 828 840 842 870 907 911 925 972 1007 1032 1042 1047 1055 1075 1106 1112 1155 1235 1257 1347 1357 1367 1384 1411 1417 1422 1488 2256 2957 3070 3082 3099 3110 3112 3130 3142 3153 3381 3458", "poses_and_their_eV_above_it_on_the_structures_mesh": [["Hf to 4 Hf and 1 N; C to 1 Hf (×2); Cl to 1 Hf; N to 1 Hf", 0.0], ["Hf to 4 Hf and 1 N; C to 1 Hf (×2); H to 1 Hf; Cl to 1 Hf; N to 1 Hf", 0.26], ["Hf to 4 Hf and 1 N; C to 2 Hf (×2); C to 1 Hf (×2); Cl to 1 Hf; N to 1 Hf", 0.68], ["Cl to 1 Hf; N to 1 Hf", 1.22], ["C to 1 Hf; H to 1 Hf; Cl to 1 Hf; N to 1 Hf", 1.25]], "structure_Å": "Hf1 0.00 0.00 2.28; C2 2.20 -0.07 3.49; H3 2.90 0.73 3.30; C4 1.22 -0.10 4.51; H5 1.03 0.68 5.25; C6 0.50 -1.32 4.39; H7 -0.33 -1.64 5.02; C8 1.04 -2.05 3.30; H9 0.71 -3.02 2.93; C10 2.08 -1.27 2.71; H11 2.88 -1.67 2.07; C12 -3.84 3.26 2.68; H13 -4.23 4.27 2.85; C14 -4.61 2.06 2.72; H15 -5.68 2.00 2.90; C16 -3.74 0.98 2.56; H17 -4.03 -0.06 2.73; C18 -2.35 1.46 2.42; H19 -1.63 1.03 3.22; C20 -2.49 2.92 2.50; H21 -1.64 3.60 2.61; Cl22 0.83 2.46 2.52; N23 -1.57 -1.57 2.21; H24 -1.47 -2.35 2.86; H25 -2.54 -1.24 2.28; Hf(s) -2.04 1.27 0.02; Hf(s) 1.12 2.05 -0.03; Hf(s) -1.25 -1.90 -0.01; Hf(s) 1.90 -1.10 -0.04; N(s) -0.09 0.09 0.02"}, "run_times": ["a search for a fragment's poses with the learned potential PET-MAD (145 atoms): 1,797 s on 16 vCPUs (Intel Xeon).", "relaxations with a learned potential, and not DFT (145 atoms): 39 s on one shared H100.", "rev-vdW-DF2 relaxation of a slab, 7 runs (120 to 145 atoms): 125 to 9,865 s each on 16 vCPUs (AMD EPYC, Intel Xeon).", "a run of the DFT code that needed more memory, 2 runs (120 to 145 atoms): 298 to 345 s each on 16 vCPUs (AMD EPYC).", "rev-vdW-DF2 single point on a slab, with a search for lower electronic states, 2 runs (120 to 145 atoms): 661 to 1,102 s each on 32 vCPUs (AMD EPYC, Intel Xeon).", "r²SCAN+rVV10 single point on a slab, with a search for lower electronic states, 2 runs (120 to 145 atoms): 613 to 994 s each on 16 vCPUs (AMD EPYC, Intel Xeon).", "optB88-vdW single point on a slab, with a search for lower electronic states, 2 runs (120 to 145 atoms): 252 to 323 s each on 16 vCPUs (Intel Xeon).", "RPBE single point on a slab, with a search for lower electronic states, 2 runs (120 to 145 atoms): 226 to 262 s each on 16 vCPUs (Intel Xeon).", "rev-vdW-DF2 single point on a slab, with a search for lower electronic states (120 atoms): 122 s on 16 vCPUs (AMD EPYC).", "rev-vdW-DF2 force constants of an adsorbate by finite differences in the DFT code, 5 runs (145 atoms): 1,257 to 2,326 s each on 16 vCPUs (AMD EPYC, Intel Xeon)."]}